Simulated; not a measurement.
{"formula": "Ba6RhAs2Br3", "space_group": "C2/m", "property": "electric field gradients and quadrupole couplings", "method": {"name": "r²SCAN+rVV10", "program": "dft", "known_error": "In our tests on 74 crystals, 83 quadrupole couplings of various elements lay typically 10% from the measured ones, and within 25% four times in five, though small ones can be far off."}, "notes": ["The gradients are for atoms at rest. Vzz is the tensor's principal value of largest size. A coupling is the size of eQVzz/h, for the isotope's tabulated quadrupole moment Q (Stone, IAEA, INDC(NDS)-0833, 2021). A site's number counts its element's sites in the structure's order.", "The remaining notes are on the crystal's structure and ground state.", "In our tests on compounds of Rh, Ir, Pd, Pt or Au with oxygen or a halogen, the gap in r²SCAN+rVV10 was typically 30 to 50% narrower than HSE06's, which may itself be too wide."], "caution": "Some of these results are doubtful; see the notes after them.", "values": {"sites": {"Ba1": {"Vzz_1e21_V_per_m2": 7.43, "asymmetry": 0.5, "isotope": "137Ba", "quadrupole_coupling_size_MHz": 42.4, "highest_NQR_line_MHz": 22.1}, "Ba2": {"Vzz_1e21_V_per_m2": 7.28, "asymmetry": 0.46, "isotope": "137Ba", "quadrupole_coupling_size_MHz": 41.6, "highest_NQR_line_MHz": 21.5}, "Rh": {"Vzz_1e21_V_per_m2": 0.15, "asymmetry": 0.96}, "As": {"Vzz_1e21_V_per_m2": 3.81, "asymmetry": 0.0, "isotope": "75As", "quadrupole_coupling_size_MHz": 28.6, "highest_NQR_line_MHz": 14.3}, "Br1": {"Vzz_1e21_V_per_m2": 1.81, "asymmetry": 0.74, "Vzz_axis": "at 62° to its shortest bond (to Ba)", "isotope": "79Br", "quadrupole_coupling_size_MHz": 13.5, "highest_NQR_line_MHz": 7.34}, "Br2": {"Vzz_1e21_V_per_m2": -1.55, "asymmetry": 0.68, "Vzz_axis": "at 55° to its shortest bond (to Ba)", "isotope": "79Br", "quadrupole_coupling_size_MHz": 11.5, "highest_NQR_line_MHz": 6.19}}}, "structure": {"cell": {"a": 8.068, "b": 13.973, "c": 8.262, "beta": 109.03}, "sites": [["Ba", "4i", 0.2485, 0, 0.7859], ["Ba", "8j", 0.2318, 0.1602, 0.2148], ["Rh", "2a", 0, 0, 0], ["As", "4g", 0, 0.3334, 0], ["Br", "2d", 0, 0.5, 0.5], ["Br", "4h", 0, 0.1686, 0.5]], "relaxed_in": "r²SCAN+rVV10", "starting_structure": "a calculated one from the Alexandria database"}, "ground_state": {"method": "r²SCAN+rVV10", "program": "dft", "energy_above_hull_meV_per_atom": 0, "magnetic_order": "none"}, "notes_on_the_results": {"notes": ["By Löwdin's projections, Br1's p orbital along the axis of Vzz holds 1.81 electrons, and the two across it 1.81 each on average; Br2's p orbital along the axis of Vzz holds 1.80 electrons, and the two across it 1.81 each on average. These counts move charge from anions to cations, so they compare only between sites with like neighbours, and to about 0.03 electron. In our tests an imbalance of under 0.2 electron followed the gradient poorly.", "Where the asymmetry is near 1, Vzz's sign and axis say little."]}, "run_times": {"this_property": ["r²SCAN+rVV10 single point with electric field gradients (12 atoms, 100 k-points): 17 s on 16 vCPUs (Intel Xeon).", "r²SCAN+rVV10 single point (12 atoms, 100 k-points): 29 s on 16 vCPUs (Intel Xeon).", "Together these used 12 vCPU-minutes."]}}